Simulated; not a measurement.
{"series": "Core levels after adsorption of CH2F2 on the metals, nitrides and oxides that meet in selective deposition", "what_changes": "the surface", "about": "These values are gathered from the members' own records, and the series may have further members that aren't given here. A pair of members is compared in the methods that have both. The methods disagree on it if two put it in opposite orders, each by more than any stated margin, and it's otherwise too close to tell if one is within that margin. Signs are counted likewise. A percentage is null where the mean size is within the margin. Agreement between methods doesn't show that they're right.", "quantities": [{"quantity": "F 1s binding energy from the Fermi level, in eV", "methods_and_checks": ["Plane-wave PAW DFT in VASP 6.6.1, as the difference of total energies with and without a core hole, corrected on a surface for the hole's periodic images. Each functional takes the same structure, which r²SCAN+rVV10 in our DFT code relaxed, mostly from a learned potential's proposal. Each element's binding energies are tied to one measured line, so the functionals' agreement on their size shows little, and it's their changes between members that test them. The runs have a frozen core, and on our test molecules r²SCAN's 2p shifts of Al, Si, P and S were on average 6 to 7% larger than all-electron PySCF's, by up to 0.6 eV, and some metals' were off by as large a share or more. A small shift whose initial- and final-state parts nearly cancel can be off by a larger one. A member with unlike atoms of an element gives the sort that its note names. Unless the quantity names an element, that atom can be of another element from one member to the next, as the one that binds comes first. Outside metals each face has its own zero, its vacuum level, so a change of binding energy between faces includes that of their potentials, and spectra wouldn't show it as it stands. Members can differ in their site and coverage, and their own records have the known errors."], "members": [{"member": "Ru(0001), with a quarter layer of O in hcp hollows (2×2)", "note": "1s of F in CH2F2, bonded to C, and to Ru of the surface; its sort is unchecked against measurements", "r²SCAN": 686.87, "RPBE": 686.77, "PBEsol": 686.74}, {"member": "bare TiN(100)", "note": "1s of F in CH2F2, bonded to C, and to Ti of the surface; its own record has a doubt; its sort is unchecked against measurements. With a hole in every cell the work function is under 2 eV, so the species probably draws too many electrons.", "r²SCAN": 689.05, "RPBE": 688.74, "PBEsol": 688.76}], "agreement": {"margin": 0.1, "all methods": {"on_each_member's_sign": {"agree": 2, "disagree": 0}, "on_each_pair's_order": {"agree": 1, "disagree": 0}}, "RPBE against r²SCAN": {"on_each_member's_sign": {"agree": 2, "disagree": 0}, "on_each_pair's_order": {"agree": 1, "disagree": 0}, "mean_difference": -0.205, "mean_absolute_difference_as_percent_of_the_mean_size": 0.0, "mean_absolute_difference_in_changes_between_members_as_percent_of_their_mean_size": 9.6}, "PBEsol against r²SCAN": {"on_each_member's_sign": {"agree": 2, "disagree": 0}, "on_each_pair's_order": {"agree": 1, "disagree": 0}, "mean_difference": -0.21, "mean_absolute_difference_as_percent_of_the_mean_size": 0.0, "mean_absolute_difference_in_changes_between_members_as_percent_of_their_mean_size": 7.3}}}, {"quantity": "shift from free CH2F2's F bonded to C, in eV", "methods_and_checks": ["Plane-wave PAW DFT in VASP 6.6.1, as the difference of total energies with and without a core hole, corrected on a surface for the hole's periodic images. Each functional takes the same structure, which r²SCAN+rVV10 in our DFT code relaxed, mostly from a learned potential's proposal. Each element's binding energies are tied to one measured line, so the functionals' agreement on their size shows little, and it's their changes between members that test them. The runs have a frozen core, and on our test molecules r²SCAN's 2p shifts of Al, Si, P and S were on average 6 to 7% larger than all-electron PySCF's, by up to 0.6 eV, and some metals' were off by as large a share or more. A small shift whose initial- and final-state parts nearly cancel can be off by a larger one. A member with unlike atoms of an element gives the sort that its note names. Unless the quantity names an element, that atom can be of another element from one member to the next, as the one that binds comes first. Outside metals each face has its own zero, its vacuum level, so a change of binding energy between faces includes that of their potentials, and spectra wouldn't show it as it stands. Members can differ in their site and coverage, and their own records have the known errors."], "members": [{"member": "Ru(0001), with a quarter layer of O in hcp hollows (2×2)", "note": "1s of F in CH2F2, bonded to C, and to Ru of the surface; counted from free CH2F2's F bonded to C; its sort is unchecked against measurements", "r²SCAN": -1.63, "RPBE": -1.83, "PBEsol": -1.72}, {"member": "bare TiN(100)", "note": "1s of F in CH2F2, bonded to C, and to Ti of the surface; counted from free CH2F2's F bonded to C; its own record has a doubt; its sort is unchecked against measurements. With a hole in every cell the work function is under 2 eV, so the species probably draws too many electrons.", "r²SCAN": -1.95, "RPBE": -2.26, "PBEsol": -2.1}, {"member": "hydroxylated monoclinic HfO₂(-111), with 2.3 terminal OH and 2.3 bridging OH per nm²", "note": "1s of F in CH2F2, bonded to C, and to Hf of the surface; counted from free CH2F2's F bonded to C; its sort is unchecked against measurements", "r²SCAN": -0.72, "HSE06": -0.72, "PBEsol": -0.82}], "agreement": {"margin": 0.1, "all methods": {"on_each_member's_sign": {"agree": 3, "disagree": 0}, "on_each_pair's_order": {"agree": 3, "disagree": 0}}, "PBEsol against r²SCAN": {"on_each_member's_sign": {"agree": 3, "disagree": 0}, "on_each_pair's_order": {"agree": 3, "disagree": 0}, "mean_difference": -0.113, "mean_absolute_difference_as_percent_of_the_mean_size": 7.9, "mean_absolute_difference_in_changes_between_members_as_percent_of_their_mean_size": 4.9}, "RPBE against r²SCAN": {"on_each_member's_sign": {"agree": 2, "disagree": 0}, "on_each_pair's_order": {"agree": 1, "disagree": 0}, "mean_difference": -0.255, "mean_absolute_difference_as_percent_of_the_mean_size": 14.2, "mean_absolute_difference_in_changes_between_members_as_percent_of_their_mean_size": 34.4}}}, {"quantity": "C 1s binding energy from the Fermi level, in eV", "methods_and_checks": ["Plane-wave PAW DFT in VASP 6.6.1, as the difference of total energies with and without a core hole, corrected on a surface for the hole's periodic images. Each functional takes the same structure, which r²SCAN+rVV10 in our DFT code relaxed, mostly from a learned potential's proposal. Each element's binding energies are tied to one measured line, so the functionals' agreement on their size shows little, and it's their changes between members that test them. The runs have a frozen core, and on our test molecules r²SCAN's 2p shifts of Al, Si, P and S were on average 6 to 7% larger than all-electron PySCF's, by up to 0.6 eV, and some metals' were off by as large a share or more. A small shift whose initial- and final-state parts nearly cancel can be off by a larger one. A member with unlike atoms of an element gives the sort that its note names. Unless the quantity names an element, that atom can be of another element from one member to the next, as the one that binds comes first. Outside metals each face has its own zero, its vacuum level, so a change of binding energy between faces includes that of their potentials, and spectra wouldn't show it as it stands. Members can differ in their site and coverage, and their own records have the known errors."], "members": [{"member": "Ru(0001), with a quarter layer of O in hcp hollows (2×2)", "note": "1s of C in CH2F2, bonded to 2 H and 2 F; its sort is unchecked against measurements", "r²SCAN": 289.28, "RPBE": 289.07, "PBEsol": 288.96}, {"member": "bare TiN(100)", "note": "1s of C in CH2F2, bonded to 2 H and 2 F; its own record has a doubt; its sort is unchecked against measurements. With a hole in every cell the work function is under 2 eV, so the species probably draws too many electrons.", "r²SCAN": 290.96, "RPBE": 290.55, "PBEsol": 290.5}], "agreement": {"margin": 0.1, "all methods": {"on_each_member's_sign": {"agree": 2, "disagree": 0}, "on_each_pair's_order": {"agree": 1, "disagree": 0}}, "RPBE against r²SCAN": {"on_each_member's_sign": {"agree": 2, "disagree": 0}, "on_each_pair's_order": {"agree": 1, "disagree": 0}, "mean_difference": -0.31, "mean_absolute_difference_as_percent_of_the_mean_size": 0.1, "mean_absolute_difference_in_changes_between_members_as_percent_of_their_mean_size": 11.9}, "PBEsol against r²SCAN": {"on_each_member's_sign": {"agree": 2, "disagree": 0}, "on_each_pair's_order": {"agree": 1, "disagree": 0}, "mean_difference": -0.39, "mean_absolute_difference_as_percent_of_the_mean_size": 0.1, "mean_absolute_difference_in_changes_between_members_as_percent_of_their_mean_size": 8.3}}}, {"quantity": "shift from free CH2F2's C bonded to 2 H and 2 F, in eV", "methods_and_checks": ["Plane-wave PAW DFT in VASP 6.6.1, as the difference of total energies with and without a core hole, corrected on a surface for the hole's periodic images. Each functional takes the same structure, which r²SCAN+rVV10 in our DFT code relaxed, mostly from a learned potential's proposal. Each element's binding energies are tied to one measured line, so the functionals' agreement on their size shows little, and it's their changes between members that test them. The runs have a frozen core, and on our test molecules r²SCAN's 2p shifts of Al, Si, P and S were on average 6 to 7% larger than all-electron PySCF's, by up to 0.6 eV, and some metals' were off by as large a share or more. A small shift whose initial- and final-state parts nearly cancel can be off by a larger one. A member with unlike atoms of an element gives the sort that its note names. Unless the quantity names an element, that atom can be of another element from one member to the next, as the one that binds comes first. Outside metals each face has its own zero, its vacuum level, so a change of binding energy between faces includes that of their potentials, and spectra wouldn't show it as it stands. Members can differ in their site and coverage, and their own records have the known errors."], "members": [{"member": "Ru(0001), with a quarter layer of O in hcp hollows (2×2)", "note": "1s of C in CH2F2, bonded to 2 H and 2 F; counted from free CH2F2's C bonded to 2 H and 2 F; its sort is unchecked against measurements", "r²SCAN": -1.85, "RPBE": -2.03, "PBEsol": -1.95}, {"member": "bare TiN(100)", "note": "1s of C in CH2F2, bonded to 2 H and 2 F; counted from free CH2F2's C bonded to 2 H and 2 F; its own record has a doubt; its sort is unchecked against measurements. With a hole in every cell the work function is under 2 eV, so the species probably draws too many electrons.", "r²SCAN": -2.68, "RPBE": -2.94, "PBEsol": -2.8}, {"member": "hydroxylated monoclinic HfO₂(-111), with 2.3 terminal OH and 2.3 bridging OH per nm²", "note": "1s of C in CH2F2, bonded to 2 H and 2 F; counted from free CH2F2's C bonded to 2 H and 2 F; its own record has a doubt; its sort is unchecked against measurements. Its energy was slow to settle, probably as electrons drifted into a level that the hole pulls down, so every functional's value may include some or all of that transfer.", "HSE06": -1.09, "PBEsol": -1.26}]}, {"quantity": "shift from the substrate's own line, of a surface atom that the species has changed, in eV", "methods_and_checks": ["Plane-wave PAW DFT in VASP 6.6.1, as the difference of total energies with and without a core hole, corrected on a surface for the hole's periodic images. Each functional takes the same structure, which r²SCAN+rVV10 in our DFT code relaxed, mostly from a learned potential's proposal. Each element's binding energies are tied to one measured line, so the functionals' agreement on their size shows little, and it's their changes between members that test them. The runs have a frozen core, and on our test molecules r²SCAN's 2p shifts of Al, Si, P and S were on average 6 to 7% larger than all-electron PySCF's, by up to 0.6 eV, and some metals' were off by as large a share or more. A small shift whose initial- and final-state parts nearly cancel can be off by a larger one. A member with unlike atoms of an element gives the sort that its note names. Unless the quantity names an element, that atom can be of another element from one member to the next, as the one that binds comes first. Outside metals each face has its own zero, its vacuum level, so a change of binding energy between faces includes that of their potentials, and spectra wouldn't show it as it stands. Members can differ in their site and coverage, and their own records have the known errors."], "members": [{"member": "Ru(0001), with a quarter layer of O in hcp hollows (2×2)", "note": "3d5/2 of surface Ru bonded to 9 Ru, and to F of the species; its sort is unchecked against measurements", "r²SCAN": -0.4, "RPBE": -0.39, "PBEsol": -0.35}, {"member": "bare TiN(100)", "note": "2p3/2 of surface Ti bonded to 5 N, and to F of the species; its sort is unchecked against measurements", "r²SCAN": 0.09, "RPBE": 0.06, "PBEsol": 0.06}, {"member": "hydroxylated monoclinic HfO₂(-111), with 2.3 terminal OH and 2.3 bridging OH per nm²", "note": "4f7/2 of surface Hf bonded to 6 O, and to F of the species; its sort is unchecked against measurements", "r²SCAN": 0.23, "HSE06": 0.25, "PBEsol": 0.23}], "agreement": {"margin": 0.1, "all methods": {"on_each_member's_sign": {"agree": 2, "disagree": 0, "too_close_to_tell": 1}, "on_each_pair's_order": {"agree": 3, "disagree": 0}}, "PBEsol against r²SCAN": {"on_each_member's_sign": {"agree": 2, "disagree": 0, "too_close_to_tell": 1}, "on_each_pair's_order": {"agree": 3, "disagree": 0}, "mean_difference": 0.00667, "mean_absolute_difference_as_percent_of_the_mean_size": 11.1, "mean_absolute_difference_in_changes_between_members_as_percent_of_their_mean_size": 12.7}, "RPBE against r²SCAN": {"on_each_member's_sign": {"agree": 1, "disagree": 0, "too_close_to_tell": 1}, "on_each_pair's_order": {"agree": 1, "disagree": 0}, "mean_difference": -0.01, "mean_absolute_difference_as_percent_of_the_mean_size": 8.2, "mean_absolute_difference_in_changes_between_members_as_percent_of_their_mean_size": 8.2}}}]}